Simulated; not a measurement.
{"formula": "Cu2PdGeS4", "space_group": "I-42m", "property": "Bader charges", "method": {"name": "r²SCAN, with Bader's analysis of the density", "program": "our DFT code", "known_error": "In our tests on over 100 crystals, our DFT code's and VASP's mean charges of an element differed by 0.01 e in the median, and by about 0.3 e at most, in perchlorates, where our DFT code's match a calculation with all the electrons."}, "notes": ["A Bader charge is not an oxidation state: in a salt it's usually smaller, and in an alloy it also counts how the atoms share the space.", "Our own script averages the atoms' charges, and gives any maximum of the density on a bond between two like atoms of a non-metal or metalloid to those atoms.", "Electrons between the atoms, as in an electride, count as an atom's unless the density has a maximum there."], "values": {"mean_charges_e": {"Cu": 0.6, "Pd": 0.32, "Ge": 1.33, "S": -0.71}, "mean_basin_volumes_Å3": {"Cu": 13.3, "Pd": 19.6, "Ge": 13.1, "S": 22.3}}, "structure": {"cell": {"a": 5.467, "c": 9.937}, "sites": [["Cu", "4d", 0, 0.5, 0.25], ["Pd", "2a", 0, 0, 0], ["Ge", "2b", 0, 0, 0.5], ["S", "8i", 0.2388, 0.2388, 0.3725]], "relaxed_in": "r²SCAN", "starting_structure": "a calculated one from the Alexandria database"}, "ground_state": {"method": "r²SCAN", "program": "our DFT code", "energy_above_hull_meV_per_atom": 102, "magnetic_order": "none"}, "run_times": {"this_property": ["Our DFT code, r²SCAN single point with Bader charges (8 atoms, 600 k-points): 37 s on 4 vCPUs (Intel Xeon)."]}}